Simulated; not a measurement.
{"material": "amorphous In₁₉Se₈₁", "nominal_atomic_percent": {"In": 19.0, "Se": 81.0}, "how_its_cells_were_made": "A learned potential (a NEP) cooled 6 melts of about 100 atoms (starting temperature 1200 K) at 0.7 K/ps, under 0.3 GPa, and another, PET-MAD, annealed them. VASP, in r²SCAN+rVV10 without spin, then relaxed each glass's atoms and volume at 0 K. The melts were cooled under a load, which was chosen to bring six trial glasses near their measured densities. So fast a quench leaves more disorder than a real glass has, and the composition may really crystallise or unmix.", "cell": "Number 6 of 6. One cell's values scatter about the glass's.", "atoms_in_the_cell": {"In": 18, "Se": 79}, "structure": {"method": "A learned potential's quench, last relaxed in r²SCAN+rVV10 by our DFT code.", "cubic_cell_side_angstrom": 14.006, "positions_angstrom": {"In": [[12.07, 2.62, 10.89], [1.65, 4.69, 0.05], [5.2, 9.42, 13.57], [13.6, 8.07, 1.14], [0.21, 12.79, 10.56], [3.08, 2.06, 8.47], [4.24, 3.18, 5.36], [5.94, 6.71, 5.41], [4.13, 12.15, 10.59], [10.39, 8.65, 2.4], [3.31, 13.0, 6.48], [0.74, 9.29, 8.07], [1.62, 10.0, 12.31], [13.1, 7.57, 5.31], [12.1, 4.99, 2.25], [2.63, 6.2, 6.83], [13.21, 6.36, 9.21], [5.34, 10.06, 7.75]], "Se": [[1.69, 6.99, 9.23], [7.74, 1.48, 7.06], [0.6, 5.84, 2.36], [12.76, 10.26, 13.68], [2.25, 1.5, 6.0], [4.71, 0.04, 8.65], [0.61, 13.48, 3.72], [3.82, 6.31, 13.14], [2.6, 2.34, 12.18], [5.67, 11.78, 5.71], [10.03, 10.48, 6.06], [7.54, 6.61, 9.67], [3.88, 5.54, 4.27], [2.15, 12.69, 12.26], [10.7, 0.52, 9.58], [12.47, 12.09, 1.09], [8.16, 1.29, 0.79], [0.68, 7.17, 12.69], [3.83, 8.32, 1.56], [3.51, 1.09, 1.25], [1.92, 9.63, 1.0], [4.27, 0.19, 3.27], [4.02, 9.41, 11.25], [11.27, 5.71, 4.74], [10.13, 1.73, 13.54], [10.52, 11.67, 4.08], [7.48, 4.96, 2.27], [11.2, 0.87, 5.73], [9.05, 13.49, 3.92], [6.13, 12.72, 12.21], [2.01, 2.81, 1.94], [13.87, 3.08, 7.37], [11.99, 4.07, 8.61], [13.23, 11.85, 6.93], [11.15, 6.78, 0.67], [8.94, 12.02, 0.69], [7.67, 5.03, 6.4], [1.7, 11.68, 4.82], [9.34, 6.7, 11.14], [6.54, 2.6, 13.67], [8.72, 9.71, 0.67], [13.28, 3.69, 13.21], [7.33, 1.24, 10.75], [7.43, 12.59, 2.42], [1.24, 2.64, 10.2], [4.35, 4.2, 7.81], [13.73, 10.21, 10.43], [11.16, 2.57, 2.4], [4.97, 7.54, 7.72], [9.45, 2.58, 5.96], [9.98, 9.01, 10.83], [2.89, 11.02, 8.34], [8.04, 2.69, 9.14], [0.49, 4.79, 5.91], [0.04, 13.7, 8.13], [5.64, 3.72, 1.53], [0.69, 12.89, 1.47], [6.92, 7.14, 1.54], [9.86, 3.58, 12.19], [1.58, 8.38, 5.62], [6.42, 6.9, 13.27], [12.72, 9.35, 3.39], [0.08, 1.5, 13.9], [4.64, 3.2, 11.32], [9.34, 13.9, 11.27], [5.93, 1.51, 4.3], [7.38, 11.11, 9.02], [9.42, 7.1, 4.24], [4.12, 5.46, 10.97], [6.88, 8.87, 4.3], [12.51, 2.19, 4.33], [12.19, 8.22, 7.69], [10.92, 11.81, 7.75], [12.73, 0.35, 12.21], [8.73, 6.72, 7.61], [8.04, 10.25, 11.15], [4.89, 10.14, 4.1], [12.62, 6.54, 11.74], [5.23, 11.92, 0.21]]}}, "density": {"method": "The volume that VASP's r²SCAN+rVV10 gave after the learned potential's quench.", "known_error": "It was about 4% under the measured density in 32 chalcogenide glasses and films.", "g_per_cm3": 5.02}, "thermal_conductivity": {"method": "Calculated by the harmonic theory of Allen and Feldman, in r²SCAN+rVV10 without spin, by our plane-wave PAW DFT code. That relaxed the cell's atoms again at its volume, to 0.003 eV/Å, and found its force constants by perturbation theory, at 300 eV and Γ. They were interpolated to 4×4×4 wavevectors. The long-ranged forces of the Born charges are left out in this cell, where the filled and empty levels at that k-point, which may be a defect's, lie within 0.5 eV, and the levels there are smeared by 0.05 eV. A mode's diffusivity sums its couplings to the others by the heat flux, and we gave that sum's delta function a Gaussian's standard deviation of 0.37 meV, which is four spacings of the lower half of the modes. The modes have Bose–Einstein statistics, and the structure is frozen at every temperature. Anharmonicity, the long free paths of sound waves, any electrons' heat and a film's interfaces are left out.", "known_error": "It usually reads low, and it failed its check on changes. For about 35 chalcogenide glasses and films at room temperature, it gave a median of about 0.75 of the measured value, and 0.6 to 1.15 for eight in ten. Most bulk selenides read about 0.7, as did Ge₂Sb₂Te₅, the best-measured film, while one laboratory's films and two Te-rich glasses mostly read high. It followed the changes among bulk Ge–Ga–Se glasses, but among like tellurides it did worse than assuming none. Other temperatures are unchecked, and many such glasses soften or crystallise below 600 K.", "at_300_k_w_per_m_k": 0.162, "along_x_y_and_z_at_300_k_w_per_m_k": [0.143, 0.173, 0.169], "by_temperature_w_per_m_k": {"100 K": 0.149, "150 K": 0.156, "200 K": 0.159, "250 K": 0.161, "300 K": 0.162, "400 K": 0.163, "500 K": 0.163, "600 K": 0.163}}, "run_times": ["r²SCAN+rVV10 relaxation, perturbation theory and Allen–Feldman sums in our DFT code (97 atoms): 967 s on 16 vCPUs (AMD EPYC)."]}